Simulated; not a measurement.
{"material": "amorphous SiO₂/largely crystalline HfO₂ with an oxide layer of 50% Mg and 50% Sm", "family": "dipole layers between amorphous silica and largely crystalline hafnia", "design": {"dopant": "Mg", "codopant": "Sm", "share": 50}, "added_cations_1e14_per_cm2": {"Mg": 3.63, "Sm": 3.63}, "method": "Learned potentials made this structure. NEP89 quenched the two films, and PET-MAD relaxed them, and then, with every mass set to 25 u, melted the middle of the stack at 5000 K, held it at 3200 K for 4.5 ps, cooled it to 1400 K in 9 ps and then to 100 K, and relaxed it. r²SCAN in our DFT code at 500 eV (PAW, Γ point, dipole correction) then relaxed it for up to 12 steps, towards 0.12 eV/Å. Atoms tagged 0 stayed where the potentials put them, and those tagged 2 moved as one body. The undoped stacks' and crystalline oxides' values were calculated beforehand in our DFT code, with the same PAW files. A threshold shift is the vacuum step of a blank, which is the same stack with a layer of HfO₂, less this stack's. The learned potential is poor for open 4f shells, so it melted Y in place of Sm, and only the DFT relaxation tells the two apart. There Sm is trivalent, with its 4f electrons held in the core, so their levels are left out of the gap.", "check_against_measurements": "This method missed its check: for six elements, differences between mean shifts were 0.32 V off, where 0.25 was allowed and predicting no change gives 0.44. That supports a large change's direction, and not its size. The other quantities are unchecked. No measured shift was compared for Sm.", "limits": "There is no silicon channel, gate metal or fixed charge, and the layer was put at the interface by hand. The potentials have no explicit long-range electrostatics. PET-MAD's energies favour large dipoles more than r²SCAN's do, so it probably exaggerates differences between layers. The slab's free faces can set its gap. The melt's height is fixed by an assumed volume for each oxide, which the added thickness mostly repeats.", "note": "This is one small glass. Its step scatters from glass to glass by 0.6 to 1.2 V, depending on the layer, so only the mean of many is a prediction. A state's shares are as our DFT code divides it among the atoms, and another division would give other shares.", "caution": "Some of these results are doubtful; see the notes after them.", "zero_of_the_shifts": "The blank only adds HfO₂ to HfO₂, which should shift nothing, yet its vacuum step lies 0.26 ± 0.05 V from that of the stack with no layer, for an unknown cause. So the zero of these shifts is unsure by about that much, and those from the blank were mostly more negative than the measured ones.", "threshold_shift_of_all_cells_V": {"mean": -0.436, "standard_error": 0.072, "cells": 128, "mean_from_the_stack_with_no_layer": -0.172}, "r2SCAN": {"vacuum_step_hafnia_less_silica_eV": -1.035, "slab_gap_eV": 3.957, "highest_filled_state_shares": {"O": 0.94, "Si": 0.03, "Hf": 0.0, "Mg": 0.02, "Sm": 0.01}, "lowest_empty_state_shares": {"O": 0.49, "Si": 0.0, "Hf": 0.51, "Mg": 0.0, "Sm": 0.0}, "threshold_shift_V": -0.789, "largest_force_left_eV_per_angstrom": 0.086, "dopants": {"Mg": {"effective_coordination_number": 4.29, "oxygen_bond_angstrom": 1.981, "share_of_its_oxygens_on_Si": 0.77, "share_of_its_oxygens_on_Hf": 0.23}, "Sm": {"effective_coordination_number": 5.23, "oxygen_bond_angstrom": 2.317, "share_of_its_oxygens_on_Si": 0.47, "share_of_its_oxygens_on_Hf": 0.59}}, "Si_O_Si_bridges": 40, "oxygens_on_one_Si": 16, "O_O_bonds": 0}, "structure_from_the_learned_potentials": {"cell_angstrom": [10.5, 10.5, 29.0], "elements": "O Si O O O O O O Si Si O O O Si O O O Si O O Si O O O Si Si O Si Si Si Si O O O O O O Si Si O Si O Si O O O O O Si Si O O O Si O O O Si O O Si O Si O O Si Si O O O O O Hf O O O Hf O O O O O O O O O Hf O Hf O O O O O O O Hf O O O O O Hf O Hf O O O Hf O Hf Hf Hf O O O Hf O Hf Hf O O O Hf Hf O Hf O Hf O O Hf O O O Hf O Hf Hf Hf O Hf O O O Mg Mg O Sm Sm O O Sm Mg O O O O O Mg O Sm", "tags": "110000110001111101010001101100011000100010010101110001001001010101101000212111222211222212122122111221111212222212121111211221222122111112122111111111111111111111", "positions_angstrom": [[9.041, 2.694, 11.785], [0.675, 1.322, 9.521], [7.84, 9.416, 5.943], [8.157, 5.403, 7.732], [1.144, 0.239, 6.19], [3.814, 4.537, 5.93], [7.349, 8.828, 10.436], [6.689, 0.854, 10.045], [5.002, 1.686, 6.465], [2.759, 5.348, 6.893], [5.724, 2.92, 5.719], [6.892, 4.451, 12.182], [4.893, 9.468, 10.734], [4.265, 9.29, 12.291], [10.041, 7.368, 14.64], [4.218, 7.806, 12.962], [7.448, 3.324, 9.241], [8.656, 6.728, 13.983], [1.737, 1.59, 8.312], [2.742, 9.805, 12.266], [8.158, 5.497, 6.105], [0.932, 2.723, 5.992], [3.029, 6.828, 6.311], [9.347, 4.813, 10.138], [8.594, 8.691, 11.528], [9.995, 9.21, 8.995], [9.85, 8.596, 10.48], [10.079, 3.691, 11.115], [6.322, 9.556, 6.509], [4.019, 7.942, 6.927], [8.679, 4.283, 8.782], [5.26, 5.629, 10.285], [8.508, 7.408, 12.483], [1.177, 5.092, 6.792], [6.14, 9.698, 8.127], [0.122, 8.522, 5.947], [10.31, 10.12, 15.385], [4.744, 5.787, 8.789], [5.435, 4.437, 6.174], [9.903, 0.354, 9.045], [3.288, 6.775, 13.874], [5.652, 0.36, 5.849], [0.051, 3.935, 6.57], [2.348, 5.866, 12.965], [9.838, 3.474, 7.964], [5.31, 2.989, 10.51], [8.956, 8.503, 7.983], [1.172, 0.467, 10.782], [1.95, 0.715, 12.173], [6.2, 2.31, 9.356], [4.578, 7.365, 8.364], [5.369, 8.294, 6.095], [9.338, 4.465, 5.616], [1.133, 0.597, 15.097], [8.583, 6.984, 5.704], [2.973, 9.179, 6.836], [0.478, 2.798, 10.095], [1.333, 9.26, 6.793], [5.412, 1.902, 8.01], [0.566, 4.346, 12.158], [9.041, 8.372, 6.361], [2.269, 9.99, 15.44], [1.845, 1.586, 6.692], [8.597, 10.042, 12.419], [5.596, 4.886, 7.736], [5.549, 4.447, 11.4], [6.202, 9.739, 9.785], [3.397, 1.702, 6.282], [7.274, 6.962, 14.782], [3.217, 5.222, 8.476], [0.969, 8.95, 8.35], [6.674, 5.241, 5.475], [6.532, 7.862, 23.098], [1.728, 8.194, 17.878], [10.488, 6.123, 23.472], [5.229, 2.105, 18.34], [8.074, 9.348, 17.633], [9.756, 8.117, 17.467], [2.43, 9.619, 23.519], [5.235, 9.61, 23.468], [2.748, 4.364, 21.695], [0.029, 4.375, 21.509], [9.111, 0.565, 17.748], [3.765, 9.571, 19.914], [2.43, 6.113, 23.513], [8.004, 0.865, 21.708], [6.53, 0.862, 23.095], [7.676, 9.615, 23.525], [8.753, 4.371, 19.002], [0.035, 0.866, 21.512], [5.037, 10.283, 13.312], [10.48, 2.626, 23.463], [2.754, 0.864, 21.704], [3.124, 4.416, 17.969], [5.285, 7.856, 21.51], [8.007, 7.869, 21.714], [3.683, 8.392, 18.229], [4.678, 8.098, 16.487], [6.811, 4.953, 19.282], [5.278, 4.361, 21.502], [2.424, 2.618, 23.514], [9.062, 2.55, 19.89], [3.675, 0.974, 19.174], [1.184, 1.904, 16.026], [10.289, 3.417, 16.181], [0.037, 7.88, 21.519], [1.481, 6.16, 19.661], [8.001, 4.37, 21.702], [3.868, 6.113, 21.985], [7.671, 2.615, 23.514], [9.119, 6.119, 21.998], [1.28, 4.367, 23.092], [0.809, 8.38, 15.902], [5.284, 0.858, 21.507], [3.518, 2.941, 19.952], [5.233, 6.106, 23.464], [6.617, 7.168, 19.535], [9.82, 9.525, 19.824], [0.168, 7.68, 19.286], [5.882, 6.522, 16.093], [5.229, 2.614, 23.461], [5.426, 4.681, 16.828], [4.689, 6.819, 19.133], [1.286, 7.869, 23.102], [1.281, 0.868, 23.097], [3.901, 10.331, 17.58], [3.87, 9.614, 21.991], [7.676, 6.112, 23.523], [9.114, 2.619, 21.989], [1.685, 1.163, 18.966], [10.486, 9.627, 23.483], [3.865, 2.615, 21.984], [2.256, 7.442, 14.95], [9.144, 2.469, 14.894], [7.01, 9.095, 19.279], [5.09, 3.985, 18.688], [7.052, 1.741, 13.286], [6.526, 4.363, 23.09], [10.258, 0.956, 19.293], [9.123, 9.619, 22.003], [2.755, 7.867, 21.707], [1.838, 4.259, 19.457], [0.313, 3.69, 18.376], [8.68, 4.292, 17.114], [4.342, 4.207, 12.429], [7.949, 1.185, 11.622], [8.146, 3.524, 13.385], [4.295, 5.867, 14.81], [4.929, 2.083, 13.04], [3.379, 3.99, 15.792], [1.001, 0.883, 13.488], [4.26, 2.075, 15.067], [8.35, 0.488, 14.553], [2.462, 4.082, 12.076], [7.013, 10.016, 16.049], [7.08, 7.21, 17.612], [1.189, 4.554, 15.397], [9.112, 6.31, 19.766], [2.86, 2.04, 12.109], [0.576, 5.541, 13.782], [9.082, 5.179, 13.926], [4.67, 10.353, 15.595]]}, "structure_after_r2SCAN": {"cell_angstrom": [10.5, 10.5, 29.0], "elements": "O Si O O O O O O Si Si O O O Si O O O Si O O Si O O O Si Si O Si Si Si Si O O O O O O Si Si O Si O Si O O O O O Si Si O O O Si O O O Si O O Si O Si O O Si Si O O O O O Hf O O O Hf O O O O O O O O O Hf O Hf O O O O O O O Hf O O O O O Hf O Hf O O O Hf O Hf Hf Hf O O O Hf O Hf Hf O O O Hf Hf O Hf O Hf O O Hf O O O Hf O Hf Hf Hf O Hf O O O Mg Mg O Sm Sm O O Sm Mg O O O O O Mg O Sm", "tags": "110000110001111101010001101100011000100010010101110001001001010101101000212111222211222212122122111221111212222212121111211221222122111112122111111111111111111111", "positions_angstrom": [[9.096, 2.748, 11.764], [0.677, 1.328, 9.518], [7.84, 9.416, 5.943], [8.157, 5.403, 7.732], [1.144, 0.239, 6.19], [3.814, 4.537, 5.93], [7.369, 8.892, 10.415], [6.662, 0.9, 10.063], [5.002, 1.686, 6.465], [2.759, 5.348, 6.893], [5.724, 2.92, 5.719], [6.889, 4.437, 12.16], [4.873, 9.489, 10.648], [4.338, 9.356, 12.231], [10.026, 7.526, 14.566], [4.212, 7.867, 12.849], [7.448, 3.324, 9.241], [8.658, 6.823, 13.948], [1.737, 1.59, 8.312], [2.87, 10.008, 12.306], [8.158, 5.497, 6.105], [0.932, 2.723, 5.992], [3.029, 6.828, 6.311], [9.356, 4.848, 10.114], [8.611, 8.73, 11.497], [9.995, 9.21, 8.995], [9.874, 8.575, 10.468], [10.117, 3.74, 11.075], [6.322, 9.556, 6.509], [4.019, 7.942, 6.927], [8.679, 4.283, 8.782], [5.304, 5.705, 10.271], [8.469, 7.441, 12.432], [1.177, 5.092, 6.792], [6.14, 9.698, 8.127], [0.122, 8.522, 5.947], [10.407, 10.267, 15.414], [4.744, 5.787, 8.789], [5.435, 4.437, 6.174], [9.903, 0.354, 9.045], [3.309, 6.873, 13.808], [5.652, 0.36, 5.849], [0.051, 3.935, 6.57], [2.37, 5.941, 12.924], [9.838, 3.474, 7.964], [5.272, 3.081, 10.451], [8.956, 8.503, 7.983], [1.181, 0.472, 10.776], [1.965, 0.837, 12.141], [6.18, 2.344, 9.35], [4.578, 7.365, 8.364], [5.369, 8.294, 6.095], [9.338, 4.465, 5.616], [1.214, 0.733, 15.071], [8.583, 6.984, 5.704], [2.973, 9.179, 6.836], [0.501, 2.819, 10.069], [1.333, 9.26, 6.793], [5.412, 1.902, 8.01], [0.589, 4.45, 12.089], [9.041, 8.372, 6.361], [2.326, 10.102, 15.383], [1.845, 1.586, 6.692], [8.672, 10.083, 12.366], [5.596, 4.886, 7.736], [5.552, 4.522, 11.375], [6.208, 9.778, 9.765], [3.397, 1.702, 6.282], [7.284, 7.069, 14.75], [3.217, 5.222, 8.476], [0.969, 8.95, 8.35], [6.674, 5.241, 5.475], [6.58, 7.961, 23.019], [1.74, 8.265, 17.808], [10.536, 6.223, 23.392], [5.185, 2.18, 18.196], [8.088, 9.389, 17.65], [9.774, 8.186, 17.399], [2.478, 9.719, 23.439], [5.283, 9.71, 23.388], [2.796, 4.464, 21.615], [0.077, 4.475, 21.429], [9.097, 0.647, 17.68], [3.782, 9.656, 19.86], [2.479, 6.213, 23.433], [8.052, 0.965, 21.628], [6.578, 0.962, 23.015], [7.724, 9.715, 23.445], [8.768, 4.473, 18.915], [0.083, 0.966, 21.432], [5.252, 10.264, 13.202], [10.528, 2.726, 23.383], [2.802, 0.964, 21.624], [3.129, 4.534, 17.911], [5.333, 7.956, 21.43], [8.055, 7.969, 21.634], [3.682, 8.435, 18.214], [4.685, 8.117, 16.506], [6.822, 5.005, 19.207], [5.326, 4.461, 21.422], [2.472, 2.718, 23.434], [9.091, 2.654, 19.807], [3.666, 1.05, 19.099], [1.292, 2.09, 15.941], [10.307, 3.567, 16.122], [0.085, 7.98, 21.439], [1.504, 6.261, 19.603], [8.049, 4.47, 21.622], [3.917, 6.213, 21.906], [7.72, 2.715, 23.434], [9.167, 6.219, 21.918], [1.329, 4.467, 23.012], [0.845, 8.491, 15.841], [5.332, 0.957, 21.427], [3.54, 3.03, 19.873], [5.282, 6.206, 23.384], [6.626, 7.21, 19.507], [9.798, 9.609, 19.738], [0.181, 7.764, 19.208], [5.902, 6.586, 16.059], [5.277, 2.714, 23.381], [5.433, 4.756, 16.76], [4.686, 6.854, 19.144], [1.334, 7.969, 23.022], [1.329, 0.968, 23.017], [3.852, 10.362, 17.549], [3.918, 9.714, 21.911], [7.724, 6.212, 23.443], [9.162, 2.719, 21.909], [1.673, 1.263, 18.89], [10.534, 9.727, 23.403], [3.913, 2.715, 21.904], [2.279, 7.572, 14.858], [9.201, 2.574, 14.863], [6.984, 9.144, 19.262], [5.088, 4.057, 18.609], [7.143, 1.808, 13.245], [6.574, 4.463, 23.01], [10.247, 1.048, 19.212], [9.171, 9.719, 21.923], [2.803, 7.966, 21.627], [1.856, 4.363, 19.396], [0.329, 3.833, 18.291], [8.675, 4.415, 17.033], [4.336, 4.323, 12.389], [8.022, 1.23, 11.593], [8.209, 3.586, 13.351], [4.34, 6.002, 14.741], [4.992, 2.123, 12.911], [3.347, 4.054, 15.677], [1.031, 0.996, 13.462], [4.255, 2.101, 14.957], [8.393, 0.517, 14.566], [2.476, 4.194, 11.968], [7.025, 10.02, 16.081], [7.095, 7.273, 17.587], [1.14, 4.752, 15.338], [9.128, 6.404, 19.688], [2.81, 2.19, 11.997], [0.574, 5.673, 13.683], [9.097, 5.278, 13.89], [4.736, 10.393, 15.55]]}, "notes_on_the_results": {"known_limit": "Where our DFT code holds a lanthanide's 4f shell in the core, it uses pslibrary's PAW files with an added f projector. That projector was set by agreement with VASP, so a repeat in VASP isn't wholly independent. "}, "run_times": ["melt and quench of 2 cells with the learned potential PET-MAD, 64 runs (162 atoms): 2,073 to 5,385 s each on 4 vCPUs (AMD EPYC, Intel Xeon).", "r²SCAN relaxation in our DFT code, 128 runs (162 atoms): 126 to 837 s each on 16 vCPUs (AMD EPYC, Intel Xeon).", "HSE06 single point in our DFT code, 4 runs (162 atoms): 454 to 574 s each on 16 vCPUs (AMD EPYC)."]}